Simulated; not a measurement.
{"formula": "K3NaIrO6", "space_group": "R-3c", "property": "altermagnetism and spin splitting", "method": {"name": "r²SCAN", "program": "dft", "known_error": "Its classing of a given order agreed with a second analysis for all 137 antiferromagnets in our tests, so it is as sure as the calculated order and structure."}, "notes": ["These values belong to the calculated collinear order, which may well not be the real one, and another order would have others.", "The values leave out spin–orbit coupling.", "The remaining notes are on the crystal's structure and ground state.", "The magnetic orders were compared without spin–orbit coupling, which is strong on Ir, and can change which is lowest.", "r²SCAN can choose the wrong magnetic order, or give one to a crystal that really has none."], "caution": "Some of these results are doubtful; see the notes after them.", "values": {"is_altermagnet": false, "largest_spin_moment_within_a_sphere_μB": 0.34, "best_other_order_less_best_altermagnet_meV_per_magnetic_atom": -3.8}, "structure": {"cell": {"a": 10.155, "c": 11.671}, "sites": [["K", "18e", 0.354, 0, 0.25], ["Na", "6a", 0, 0, 0.25], ["Ir", "6b", 0, 0, 0], ["O", "36f", 0.0169, 0.1579, 0.4066]], "relaxed_in": "r²SCAN", "starting_structure": "a calculated one from the Open Quantum Materials Database"}, "ground_state": {"method": "r²SCAN", "program": "dft", "energy_above_hull_meV_per_atom": 23, "magnetic_order": "antiferromagnetic", "kind_of_order_is_decided_in_this_method": false}, "notes_on_the_results": {"notes": ["In the calculated order, spins are opposed in all of the Ir–Ir pairs at 5.84 Å and in 1/3 at 6.18 Å. The real crystal's pattern can be another.", "It isn't an altermagnet, since a translation takes one spin's atoms to the other's, which makes the two spins' bands the same at every k-point. Of the orders that were searched, the best altermagnet lies within 4 meV per Ir of it, which is too close to rank. That compares the best order of each sort on the structure and k-points of the search's rougher runs, and so leaves out what each gains by relaxing.", "The remaining notes are on the crystal's structure and ground state.", "The magnetic order is undecided, since the lowest states are too close to rank with confidence.", "In its magnetic order, a distortion shifts atoms by up to 0.01 Å, which is averaged out in the structure that is given.", "Without a U, the gap in r²SCAN of a compound with moments on an open d shell can be several times too narrow."]}}